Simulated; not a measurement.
{"material": "amorphous Ta₇₅La₂₅ oxide", "nominal_atomic_percent": {"La": 7.69, "O": 69.23, "Ta": 23.08}, "how_its_cells_were_made": "The learned potential PET-MAD-S 1.6 cooled 6 melts of about 104 atoms (starting temperature 3900 to 4400 K) at 86 to 96 K/ps, with its pressure corrected to DFT's, to 45% of their starting temperature, and then to 300 K in a few ps. VASP, in r²SCAN+rVV10 without spin, then relaxed each glass's atoms and volume at 0 K. Springs kept the hot anions from pairing. So fast a quench leaves more disorder than a real glass has, and the composition may really crystallise or unmix.", "cell": "Number 3 of 6. One cell's values scatter about the glass's.", "atoms_in_the_cell": {"La": 8, "O": 72, "Ta": 24}, "structure": {"method": "A learned potential's quench, last relaxed in r²SCAN+rVV10 by our DFT code.", "cubic_cell_side_angstrom": 11.342, "positions_angstrom": {"La": [[2.26, 9.45, 2.51], [9.65, 10.82, 2.0], [10.4, 5.65, 9.66], [1.06, 1.11, 5.7], [3.54, 6.75, 0.01], [5.46, 8.06, 8.29], [6.58, 5.02, 9.85], [4.31, 1.84, 0.72]], "O": [[3.98, 2.83, 9.78], [6.25, 7.44, 3.5], [10.52, 0.98, 4.02], [0.2, 8.57, 6.55], [10.19, 1.25, 6.79], [5.95, 3.71, 7.86], [7.93, 5.88, 5.01], [3.94, 8.75, 4.32], [7.1, 9.54, 1.43], [6.15, 1.93, 2.25], [7.06, 4.53, 2.68], [4.28, 6.02, 9.06], [9.74, 5.29, 2.83], [2.93, 1.45, 7.2], [6.26, 3.41, 0.15], [2.74, 0.17, 9.78], [6.27, 10.0, 4.34], [5.15, 1.05, 8.15], [9.45, 9.07, 0.32], [6.97, 10.2, 7.51], [1.66, 5.23, 3.2], [9.52, 5.66, 6.95], [7.94, 2.43, 3.86], [4.33, 8.29, 1.64], [4.82, 10.14, 9.12], [8.93, 3.96, 0.27], [1.83, 8.16, 0.46], [2.65, 11.3, 1.12], [7.74, 6.9, 1.36], [8.48, 4.06, 8.67], [8.38, 6.82, 10.04], [10.21, 2.07, 9.81], [1.95, 5.13, 6.05], [0.15, 9.25, 3.85], [9.09, 8.78, 6.02], [7.91, 1.14, 8.73], [1.6, 2.95, 4.27], [8.82, 1.68, 1.29], [0.69, 6.27, 7.76], [6.85, 6.11, 7.71], [0.67, 10.06, 9.94], [0.29, 3.99, 10.83], [10.98, 7.99, 9.39], [8.24, 11.34, 5.22], [10.99, 0.85, 0.55], [1.78, 2.04, 11.06], [11.23, 3.16, 2.01], [6.29, 8.06, 6.05], [0.35, 10.02, 1.2], [11.16, 6.3, 4.83], [3.24, 4.37, 0.37], [10.66, 3.69, 5.05], [5.96, 0.67, 10.9], [8.43, 2.97, 6.43], [4.07, 5.84, 4.1], [7.32, 9.66, 10.01], [5.33, 1.26, 4.97], [4.59, 10.7, 2.75], [1.87, 5.72, 9.85], [3.94, 6.86, 6.63], [6.33, 4.1, 5.36], [11.03, 3.61, 7.74], [4.25, 3.33, 3.3], [9.13, 7.9, 3.54], [2.64, 4.03, 8.25], [10.87, 6.74, 0.38], [2.54, 8.01, 8.51], [1.71, 10.53, 7.5], [5.91, 7.41, 10.69], [3.92, 3.49, 5.99], [4.3, 10.24, 6.49], [2.62, 11.26, 4.42]], "Ta": [[4.43, 10.95, 4.73], [1.34, 0.13, 11.18], [5.93, 2.85, 4.07], [7.47, 9.64, 5.88], [11.21, 5.0, 6.5], [2.23, 3.82, 10.29], [7.51, 3.1, 1.48], [0.02, 4.39, 3.37], [2.95, 4.25, 4.53], [4.33, 2.83, 7.85], [8.13, 6.27, 3.13], [5.72, 9.12, 2.55], [7.69, 8.12, 11.19], [9.13, 1.61, 5.09], [9.29, 2.35, 8.21], [4.84, 7.28, 4.96], [6.51, 11.27, 9.34], [3.48, 11.16, 8.11], [10.4, 2.69, 0.3], [2.66, 5.96, 7.9], [7.66, 4.86, 6.64], [10.55, 8.09, 4.89], [11.29, 8.44, 11.28], [0.92, 8.89, 8.23]]}}, "density": {"method": "The volume that VASP's r²SCAN+rVV10 gave after the learned potential's quench.", "known_error": "It was 4% from the measured density (root mean square) in 45 oxide glasses and dense films.", "g_per_cm3": 7.52}, "thermal_conductivity": {"method": "Calculated by the harmonic theory of Allen and Feldman, in r²SCAN+rVV10 without spin, by our plane-wave PAW DFT code. That relaxed the cell's atoms again at its volume, to 0.003 eV/Å, and found its force constants by perturbation theory, at 500 eV and Γ. They were interpolated to 4×4×4 wavevectors, with the long-ranged forces of the Born charges. A mode's diffusivity sums its couplings to the others by the heat flux, and we gave that sum's delta function a Gaussian's standard deviation of 1 meV, which is four spacings of the lower half of the modes. The modes have Bose–Einstein statistics, and the structure is frozen at every temperature. Anharmonicity, the long free paths of sound waves, any electrons' heat and a film's interfaces are left out.", "known_error": "It usually reads low, and it failed its check on films. For about 55 bulk oxide glasses at room temperature, it gave a median 0.8 of the measured value, and 0.65 to 1.1 for eight in ten. About a quarter of those were measured as diffusivities, which we multiplied by our own heat capacities. For 19 oxide and nitride films the median was 0.8 too, but that range was 0.5 to 1.6, and it predicted the changes between one laboratory's films no better than assuming none. In–Zn and In–Ga–Zn oxides read 0.45 to 0.75, and no oxide of Hf or Zr could be checked. Other temperatures are nearly unchecked, and the cold values can be much lower still, as Si₃N₄'s was at 100 K.", "at_300_k_w_per_m_k": 0.708, "along_x_y_and_z_at_300_k_w_per_m_k": [0.734, 0.699, 0.689], "by_temperature_w_per_m_k": {"100 K": 0.375, "150 K": 0.499, "200 K": 0.591, "250 K": 0.658, "300 K": 0.708, "400 K": 0.772, "500 K": 0.809, "600 K": 0.832}}, "dielectric_response": {"method": "Perturbation theory in r²SCAN+rVV10 by our DFT code, on a shifted 2×2×2 mesh, with the ions' part from the harmonic modes at Γ. One soft mode can dominate that part in a cell.", "known_error": "These weren't themselves checked against measurements. In 356 oxide cells both constants were a median 2% above those of a method in VASP, whose static constant erred by about 25% against measured oxides. That one was 1.6 to 1.8 times too high for five of nine films with much La or Zr, and only 0.4 to 0.6 of the four highest measured constants, those of Nb₂O₅, SrTa₂O₆, LaLuO₃ and a bismuth borate.", "electronic_dielectric_constant": 4.32, "static_dielectric_constant": 23.3, "mean_born_charges_e": {"La": 4.46, "O": -2.51, "Ta": 6.04}}, "run_times": ["r²SCAN+rVV10 relaxation, perturbation theory with a field and Allen–Feldman sums in our DFT code (104 atoms): 651 s on 16 vCPUs (AMD EPYC)."]}